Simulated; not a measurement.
{"formula": "TiPtZnAl", "space_group": "F-43m", "property": "optical response and colour of a metal", "method": {"name": "r²SCAN", "program": "dft", "known_error": "In our tests on 21 metals, its reflectance near 633 nm missed the measured one by 4 percentage points in the median, but by 19 to 28 in copper, TiN and AuAl₂, and in an earlier test by 38 in VN."}, "notes": ["The spectrum is that of independent particles, without local fields or spin–orbit coupling. The free electrons' damping isn't calculated, but taken as 0.1 eV. The transitions between bands are smeared by 0.1 eV, and their lifetimes, which would smooth peaks and dips, are left out.", "A reflectance is a flat surface's at normal incidence, and the colour is that of its mirror reflection in daylight. They and ε are means over polarisations. The film is free-standing and has that mean ε, and the sunlight is AM1.5G. The sphere is far smaller than the wavelength, and a value for a range is a mean over photon energy. The dip is the lowest clear local minimum from 390 to 750 nm, and its place is only rough.", "The lowest plasmon is taken as the first energy at which ε₁ rises through zero with an ε₂ under 2, or under 5 if that zero is sharp. The strongest peak of energy loss can lie far higher. Over 8 eV ε₁ often grazes zero, so the plasmon can be many eV wide, and another zero could have counted. Its energy hasn't been tested against measurement."], "values": {"unscreened_plasma_energy_of_free_electrons_eV": 4.08, "lowest_plasmon_eV": 15.38, "interband_onset_eV": null, "reflectance_percent": {"450 nm": 38, "550 nm": 47, "633 nm": 52, "650 nm": 53}, "permittivity_at_633_nm": {"ε1": 2.4, "ε2": 20}, "dip_in_reflectance": {"wavelength_nm": 460, "reflectance_percent": 38}, "interband_ε2": {"0.5 eV": 11, "0.75 eV": 11, "1 eV": 5.6, "1.25 eV": 8.9, "1.5 eV": 36, "2 eV": 19, "3 eV": 16, "5 eV": 19}, "colour_CIELAB": {"L*": 74, "a*": 2, "b*": 9, "C*": 9}, "sunlight_absorbed_by_an_opaque_piece_percent": 50, "daylight_through_a_10_nm_film_percent": 28, "absorption_of_a_small_sphere_in_water_um2_per_um3": {"400 to 700 nm": 13, "700 to 1350 nm": 3.9}, "mean_interband_ε2_from_800_to_2500_nm": 14}, "structure": {"cell": {"a": 6.201}, "sites": [["Ti", "4a", 0, 0, 0], ["Pt", "4c", 0.25, 0.25, 0.25], ["Zn", "4d", 0.75, 0.75, 0.75], ["Al", "4b", 0.5, 0.5, 0.5]], "relaxed_in": "r²SCAN", "starting_structure": "a calculated one from the Alexandria database"}, "ground_state": {"method": "r²SCAN", "program": "dft", "energy_above_hull_meV_per_atom": 80, "magnetic_order": "none"}, "notes_on_the_results": {"notes": ["The mean ε₁ first rises through zero at 0.90 eV, but with an ε₂ of 9.6 that is too damped to count as a plasmon. The lowest zero that is sharp, or has little loss, is the plasmon at 15.38 eV.", "Up to 8 eV, the mean ε₂ of the transitions between bands has local peaks of 34 at 1.5 eV, 18 at 3.6 eV, 19 at 5.0 eV and 6.1 at 7.5 eV. It is already over 1 at 0.3 eV, the lowest energy that is looked at, so no onset is given. A clear window, in which it stays under 1 just above the plasmon, is looked for only where the plasmon lies under 5 eV.", "Between 0.5 and 5 eV, a small sphere of it in water absorbs with its most prominent peak at 0.89 eV, where its cross-section for each volume is 8.9 μm² per μm³ and ε is −0.40 + 9.8i. By 5 eV that cross-section has risen further, to 26. The sphere's plasmon needs ε₁ near −3.5 and a small ε₂."]}, "run_times": {"this_property": ["r²SCAN single point with independent-particle optics (4 atoms, 1,024 k-points, 52 bands, k·p interpolation between the k-points): 45 s on 4 vCPUs (Intel Xeon)."]}}